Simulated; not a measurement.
{"formula": "Tb3FeAlS7", "space_group": "P6_3", "property": "lattice thermal conductivity", "of": {"temperature_K": 600}, "method": {"name": "the phonons' Boltzmann equation with three-phonon, four-phonon and isotope scattering but none by spins, and wave-like tunnelling between branches, on forces from r²SCAN", "program": "Our DFT code, phono3py 4.13 and FourPhonon 1.3, with our own scripts for the force constants", "known_error": "In our tests near 300 K, some in PBEsol, crystals that were too anharmonic for this method or had imaginary modes came out at 0.3 to 4 times the measured value."}, "notes": ["The crystal is taken as perfectly ordered, and any mixing of its elements on one kind of site, as in a solid solution, would usually lower the conductivity, and greatly if their masses differ widely.", "An element's sites are numbered in the order in which the structure lists them.", "Wavevectors q are in the reciprocal axes of the conventional cell.", "Our tests of these vibrations against measurement had no crystal with a partly filled 4f shell in the core.", "The remaining notes are on the crystal's structure and ground state.", "Tb is calculated as trivalent, with its 4f electrons held in the core, so their moment and levels are left out. Its PAW file is pslibrary's, regenerated with an added f projector that was set by agreement with VASP.", "r²SCAN can choose the wrong magnetic order, or give one to a crystal that really has none."], "caution": "Some of these results are doubtful; see the notes after them.", "values": {"conductivity_W_per_m_K": null}, "structure": {"cell": {"a": 9.633, "c": 6.147}, "sites": [["Tb", "6c", 0.1542, 0.3776, 0], ["Fe", "2a", 0, 0, 0.1731], ["Al", "2b", "1/3", "2/3", 0.5761], ["S", "2b", "1/3", "2/3", 0.2133], ["S", "6c", 0.1018, 0.2374, 0.4138], ["S", "6c", 0.0914, 0.5698, 0.7296]], "relaxed_in": "r²SCAN", "starting_structure": "a calculated one from the Materials Project"}, "ground_state": {"method": "r²SCAN", "program": "our DFT code", "energy_above_hull_meV_per_atom": 13, "magnetic_order_without_4f_moments": "antiferromagnetic", "kind_of_order_is_decided_in_this_method": false}, "notes_on_the_results": {"notes": ["The conductivity isn't settled, since at 600 K the calculated widths of its phonons are on average 16.8% of their frequencies, counting none as over 100%, and we trust this perturbation theory only up to 8%. Without four-phonon scattering, whose calculated rates are unsure once they are so high, the mean width would be 10.6%. The fitted force constants give no imaginary phonon.", "The solution itself came to 0.49 W/(m K), as a mean over directions. That and the figures below may be far off, and count as no values. In our tests, crystals that were too anharmonic mostly came out at 0.4 to 0.9 times their measured conductivities, but CuI at 4 times. The force constants were fitted to the forces in 30 randomly displaced supercells, with Born charges found by perturbation theory in our DFT code with PBEsol+U, on the crystal as relaxed in that, with a U of 3.5 eV on Fe.", "By direction, the solution came to 0.46 W/(m K) in the plane of a and b, and 0.56 along c.", "The forces are those of the antiferromagnetic state that was calculated, at 0 K. Its spins then have less symmetry than the crystal, so the fit averages the force constants over their domains, and misses the harmonic forces by 2.5%. Heat that the spins carry is left out, and so is their scattering of phonons. That scattering would lower the lattice's part, above all where the spins are disordered. In our test at 300 K, MnF₂, MnO and MnTe, and NiO and Fe₂O₃ with a U, came out at 0.7 to 1.4 times their measured conductivities, but Cr₂O₃ at 3.4 times.", "The heat capacity is 1.96 MJ/(m³ K). In displacements as large as classical thermal motion's, the cubic forces are 25% of the harmonic ones. The strongest bonds set that figure, which says little of a loosely held atom. Over all the modes, most of which carry little heat, the phonons' widths are on average 16.8% of their frequencies, and would be 10.6% without four-phonon scattering. Four-phonon collisions make 36% of the scattering of those that carry the heat.", "Half of the heat is carried by phonons below 33 cm⁻¹, and nine tenths below 177, in a spectrum that reaches 494 and whose widest gap runs from 372 to 440. Half is carried by free paths of over 4.0 nm, in modes that hold 0.30% of the heat capacity. Half is carried by phonons that are faster than 2.2 km/s, and half by those that live longer than 1.2 ps. These medians follow whichever modes still carry the heat, so more scattering can raise them.", "By frequency, in steps of 25 cm⁻¹ from zero, the shares of the heat are 30, 38, 12, 3, 2, 3, 2, 3, 2 and 2%, with 4% above 250. By branch, counted from the lowest at each wavevector, the first 6 carry 11, 32, 25, 2, 2 and 3%, and the other 66 together 25%.", "These are the 8 modes with the largest shares of the heat on this mesh of 225 wavevectors, each with its number of equivalent wavevectors, its frequency, speed and lifetime, and their joint share: branch 2 at q = (1/5, 0, 0), ×6, 22 cm⁻¹, 2.6 km/s, 8.6 ps, 16.1%; branch 3 at q = (0, 0, 1/9), ×2, 27 cm⁻¹, 4.4 km/s, 10 ps, 13.8%; branch 3 at q = (1/5, 0, 1/9), ×12, 43 cm⁻¹, 3.4 km/s, 1.1 ps, 5.6%; branch 2 at q = (1/5, 0, 1/9), ×12, 22 cm⁻¹, 2.1 km/s, 2.2 ps, 4.4%; branch 3 at q = (1/5, 0, 0), ×6, 33 cm⁻¹, 3.6 km/s, 1.2 ps, 4.2%; branch 1 at q = (0, 0, 1/9), ×2, 15 cm⁻¹, 2.5 km/s, 7.7 ps, 3.4%; branch 2 at q = (0, 0, 1/9), ×2, 15 cm⁻¹, 2.4 km/s, 6.5 ps, 2.6%; branch 2 at q = (1/5, 1/5, 0), ×6, 36 cm⁻¹, 2.3 km/s, 2.2 ps, 2.1%. The modes nearest Γ also stand for the longer waves that the mesh misses, so their shares, and those of the lowest frequencies, depend on the mesh. The four-phonon rates are sampled at random, so the lifetime and share of a mode that is scattered mostly that way can be far off.", "It would be 23% higher without four-phonon scattering, the same with one isotope of each element, and the same by relaxation times, which treat every collision as resisting the flow. Tunnelling between modes gives 67% of it, or 0.33 W/(m K), which is left out of the shares of the heat above. Our own correction for the longest sound waves, which phono3py's mesh samples poorly, gives 7% of the conductivity. In grains of 100 nm, whose walls scatter every phonon, it is 0.47 W/(m K), or 96% as much. That includes 0.33 W/(m K) of tunnelling, which was calculated again with the walls' scattering added to the modes' widths. Of the heat in those grains, tunnelling aside, half is carried below 36 cm⁻¹ and nine tenths below 187, and the lowest three branches carry 64%. With tunnelling, the conductivity within such a grain is 0.45 W/(m K) along a, 0.45 along b and 0.53 along c. Tunnelling isn't calculated again for the mean values without four-phonon scattering and with one isotope of each element, but is held at 0.33 W/(m K).", "By the fitted force constants, the lowest optical mode at Γ is 47 cm⁻¹, moving the atoms mostly perpendicular to c, with 89% of its kinetic energy on Tb and 11% on S; and the lowest mode of the waves that double the cell, at M, is 32 cm⁻¹, moving the atoms mostly perpendicular to c, with 76% of its kinetic energy on Tb and 19% on S (11% on S3). Under 40 cm⁻¹ the fit can be off by tens of cm⁻¹, and can hide a weak instability. A mode can be low because its atoms are heavy, so these shares needn't show which atom is held most loosely.", "At 600 K its phonons are strongly damped. Heat then also shifts their frequencies, which is left out, and can change the value by a third or more. The 4f levels of Tb, which scatter phonons and hold heat in a real crystal, are left out.", "A separate calculation of its harmonic spectrum, by frozen waves, found no imaginary mode at its own wavevectors.", "The remaining notes are on the crystal's structure and ground state.", "The crystal's relaxation moved far from the starting structure.", "The magnetic order is undecided, since the states that were compared may fill their orbitals differently.", "A distortion to a lower symmetry strains the crystal by up to 0.5% and shifts atoms by up to 0.04 Å, which is averaged out in the structure that is given.", "Without a U, the gap in r²SCAN of a compound with moments on an open d shell can be several times too narrow."]}, "run_times": {"this_property": ["Drawing of randomly displaced supercells: 4 s on 4 vCPUs (AMD EPYC).", "Our DFT code, r²SCAN single point, 34 runs (spin-polarised): from 1.7 min (144 atoms, 2 k-points) to 39 min (240 atoms, 2×2×2 k-mesh) on 16 vCPUs (AMD EPYC), summing to 3.8 h.", "Our DFT code, PBEsol+U single point, 4 runs (spin-polarised): from 73 s (24 atoms, 90 k-points) to 5.7 min (48 atoms, 48 k-points) on 16 vCPUs (AMD EPYC), summing to 11 min.", "Our DFT code, PBEsol+U search for the lowest filling of the orbitals (48 atoms, 4 k-points, spin-polarised, light settings): 86 s on 16 vCPUs (AMD EPYC).", "Our DFT code, PBEsol+U relaxation (48 atoms, 12 k-points, spin-polarised, 7 steps): 7.7 min on 16 vCPUs (AMD EPYC).", "Our DFT code, PBEsol+U single point with band energies, 4 runs (24 atoms, 90 k-points, spin-polarised): from 93 s (bands at 30 k-points) to 2.3 min (bands at 108 k-points) on 16 vCPUs (AMD EPYC), summing to 7.5 min.", "Our DFT code, PBEsol+U DFPT permittivity and Born charges with their ground state (24 atoms, 36 k-points, 288-point k-mesh for the field's response in a reduced basis, spin-polarised): 9.3 min on 32 vCPUs (Intel Xeon).", "phono3py and FourPhonon, phonon Boltzmann transport with three-phonon scattering and randomly sampled four-phonon processes, after a fit of force constants to given forces (24 atoms, 225 three-phonon q-points): 2.7 min on 16 vCPUs (Intel Xeon).", "Together these used 74 vCPU-hours."]}}